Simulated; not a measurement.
{"material": "Fd-3m ZnGa₂O₄(100) on Fm-3m Al(100)", "what": "A dielectric film's permittivity, and the inverse capacitance of its ideal interface, calculated in r²SCAN+rVV10", "check_against_measurements": "The interface capacitance from this method failed its check against measurements, so it is only an ideal, abrupt interface's and shouldn't be taken for a real device's. On six measured capacitors it did worse than guessing, being about 60 m²/F too low for two of amorphous Al₂O₃, for which sapphire stood in, and from 7 too low to 9 too high for the others. The permittivities were far better than guessing, but also missed the bars that were set beforehand: the static one through a few crystals with soft modes, and the electronic one narrowly.", "cell": {"method": "Both lattices are from r²SCAN+rVV10 in VASP, and the electrode is strained to fit the film. This is the pair's smallest fit, whose faces needn't be those that would grow. The learned potential PET-MAD, with D3's dispersion, relaxed 32 placings and chose the endings and how the two lie. r²SCAN+rVV10 in our DFT code then relaxed the stack to 0.01 eV/Å, within any symmetry that it nearly had, and with the electrode's last 3 Å held where that potential left it. The DFT runs have no spin. It wasn't searched for unstable modes, and nothing tests whether the two would react.", "film": {"bulk_lattice_lengths_A": [8.322, 8.322, 8.322], "atoms": 77, "thickness_between_outer_atoms_A": 23.8, "plane_at_the_interface_before_relaxing": "2 O and 1 Ga"}, "electrode": {"bulk_lattice_lengths_A": [3.978, 3.978, 3.978], "atoms": 20, "thickness_between_outer_atoms_A": 7.7, "plane_at_the_interface_before_relaxing": "4 Al", "strain_in_the_plane": "+4.6% and +4.6%"}, "shortest_distance_across": "1.77 Å, from the electrode's Al to the film's O"}, "with_frozen_ions": {"method": "r²SCAN+rVV10, with electrons and then holes drawn in by a charged sheet over the film. The ions are frozen.", "program": "our DFT code", "no_value": "The gate changed the filling of the film's own levels by more than our limit, which is 2% of the added carriers, with both electrons and holes. That says nothing of a real stack's leakage, since this functional's gaps are too narrow and the levels may belong to the film's cut faces."}, "bulk_crystal": {"method": "The dielectric response of the film's bulk crystal in r²SCAN+rVV10, along the film's normal, at 0 K and in a fixed cell", "program": "our DFT code", "known_error": "Against measurements, the electronic value was 5% too high on average (41 crystals). The static one was a median of 5% off (43), but up to 60% too high where a mode is soft, and over three times too high in rutile.", "pressure_at_this_lattice_GPa": -1.0, "static_permittivity": 10.5, "electronic_permittivity": 3.87}, "structure": {"about": "As relaxed above. The first 77 atoms are the film's.", "cell_in_the_plane_A": [[5.885, 0.0], [0.0, 5.885]], "symbols": "O Ga O Zn O O Ga Ga O O Zn O O Ga Ga O O Zn O O Ga Ga O O Zn O O Ga Ga O O Zn O O Ga Ga O O Zn O O Ga Ga O O Zn O O Ga Ga O O Zn O O Ga Ga O O Zn O O Ga Ga O O Zn O O Ga Ga O O Zn O Ga O Al Al Al Al Al Al Al Al Al Al Al Al Al Al Al Al Al Al Al Al", "positions_A": "4.21 0.31 38.46; 2.85 1.27 38.02; 1.47 2.34 38.09; 5.29 -0.01 36.99; 2.88 4.15 36.14; 2.97 1.51 36.08; 1.38 2.91 36.29; 4.26 2.92 35.83; 5.75 1.60 35.94; 5.77 4.24 36.05; 2.91 5.73 35.01; 4.53 2.92 33.95; 1.29 2.91 34.12; 0.01 4.37 33.97; 0.00 1.44 33.98; 1.31 5.84 33.88; 4.54 5.83 33.88; 2.85 2.90 32.93; -0.01 1.29 31.99; -0.01 4.51 31.98; 4.39 -0.04 31.91; 1.45 -0.04 31.88; 2.91 4.51 31.80; 2.92 1.29 31.81; -0.02 2.90 30.86; 1.59 -0.04 29.90; 4.26 -0.04 29.92; 2.93 1.43 29.82; 2.92 4.37 29.82; 4.26 2.90 29.73; 1.59 2.90 29.73; -0.02 -0.04 28.79; 2.92 4.24 27.84; 2.92 1.57 27.84; 1.45 2.90 27.75; 4.39 2.90 27.75; -0.02 1.57 27.65; -0.02 4.24 27.65; 2.92 -0.04 26.72; 4.53 2.90 25.76; 1.31 2.90 25.77; -0.02 4.37 25.68; -0.02 1.43 25.68; 1.32 -0.04 25.58; 4.53 -0.04 25.58; 2.92 2.90 24.64; -0.02 1.29 23.69; -0.02 4.51 23.69; 4.39 -0.04 23.60; 1.45 -0.04 23.61; 2.92 4.51 23.51; 2.92 1.30 23.50; -0.02 2.90 22.57; 1.59 -0.05 21.62; 4.26 -0.05 21.62; 2.92 1.43 21.52; 2.92 4.37 21.54; 4.26 2.91 21.44; 1.59 2.91 21.44; -0.02 5.80 20.50; 2.92 4.23 19.53; 2.93 1.58 19.54; 1.44 2.92 19.47; 4.41 2.92 19.47; -0.02 1.56 19.42; -0.01 4.22 19.32; 2.98 5.84 18.39; 4.55 2.84 17.46; 1.27 2.82 17.48; 5.81 4.35 17.23; 5.84 1.32 17.51; 1.35 -0.03 17.23; 4.59 5.83 17.30; 2.88 2.78 16.52; 0.29 4.32 15.34; 1.57 5.81 15.25; 3.23 2.74 14.70; 3.13 4.14 6.00; 4.60 2.67 7.95; 3.11 4.18 9.82; 4.55 2.68 11.64; 3.11 4.19 13.63; 0.18 4.14 6.00; 1.66 2.67 7.95; 0.20 4.14 9.88; 1.70 2.66 11.69; 0.11 4.03 13.59; 3.13 1.20 6.00; 4.60 5.61 7.95; 3.11 1.17 9.82; 4.58 5.61 11.78; 3.19 1.25 13.66; 0.18 1.20 6.00; 1.66 5.61 7.95; 0.19 1.19 9.87; 1.63 5.62 11.77; 0.17 1.28 13.53"}, "notes_on_the_results": {"warnings": ["At the interface, 1 O of the film's atoms lost at least half of their bonds within it."]}, "run_times": ["structure search with the learned potential PET-MAD and D3 (97 atoms): 385 s on 16 vCPUs (AMD EPYC).", "r²SCAN+rVV10 relaxation of the stack in our DFT code (97 atoms): 219 s on 16 vCPUs (AMD EPYC).", "r²SCAN+rVV10 gating of the stack with frozen ions in our DFT code, 2 runs (97 atoms): 416 to 426 s each on 16 vCPUs (AMD EPYC).", "r²SCAN+rVV10 dielectric response of the bulk crystal in our DFT code (14 atoms): 44 s on 16 vCPUs (AMD EPYC)."]}